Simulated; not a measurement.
{"formula": "Ca2MgSn8", "space_group": "P4/mmm", "property": "electric field gradients and quadrupole couplings", "method": {"name": "r²SCAN", "program": "dft", "known_error": "In our tests on 74 crystals, 83 quadrupole couplings of various elements lay typically 10% from the measured ones, and within 25% four times in five, though small ones can be far off."}, "notes": ["The gradients are for atoms at rest. Vzz is the tensor's principal value of largest size. A coupling is the size of eQVzz/h, for the isotope's tabulated quadrupole moment Q (Stone, IAEA, INDC(NDS)-0833, 2021). A site's number counts its element's sites in the structure's order.", "Spin–orbit coupling is left out, which can move the gradients at and beside Sn. In our tests it moved some heavy elements' by next to nothing, and Bi's in Bi₂Se₃ by over half.", "The remaining notes are on the crystal's structure and ground state.", "r²SCAN puts grey tin, the reference for Sn, about 0.1 eV per atom too far below white tin, the metal (against the real difference in Mehl et al., arXiv:2010.07168). So a metal's formation energy can be about 0.1 eV too high for each Sn atom, as our fit to measured intermetallics also finds, with a wide scatter. That changes its energy above the hull only where elemental Sn is a competing phase."], "caution": "Some of these results are doubtful; see the notes after them.", "structure": {"cell": {"a": 4.62, "c": 13.925}, "sites": [["Ca", "2g", 0, 0, 0.3272], ["Mg", "1a", 0, 0, 0], ["Sn", "2e", 0, 0.5, 0.5], ["Sn", "2h", 0.5, 0.5, 0.3151], ["Sn", "4i", 0, 0.5, 0.1438]], "relaxed_in": "r²SCAN", "starting_structure": "a calculated one from the Alexandria database"}, "values": {"sites": {"Ca": {"Vzz_1e21_V_per_m2": 0.4, "asymmetry": 0.0, "isotope": "43Ca", "quadrupole_coupling_size_MHz": 0.397, "highest_NQR_line_MHz": 0.085}, "Mg": {"Vzz_1e21_V_per_m2": -0.18, "asymmetry": 0.0, "Vzz_axis": "along c", "isotope": "25Mg", "quadrupole_coupling_size_MHz": 0.866, "highest_NQR_line_MHz": 0.26}, "Sn1": {"Vzz_1e21_V_per_m2": 12.4, "asymmetry": 0.29}, "Sn2": {"Vzz_1e21_V_per_m2": 15.1, "asymmetry": 0.0}, "Sn3": {"Vzz_1e21_V_per_m2": 10.9, "asymmetry": 0.23}}}, "ground_state": {"method": "r²SCAN", "program": "dft", "energy_above_hull_meV_per_atom": 105, "magnetic_order": "none"}, "notes_on_the_results": {"notes": ["At Mg, a coarser mesh of k-points changes the gradient by 21%.", "At Ca, Sn1, Sn2 and Sn3, a coarser mesh of k-points may change the gradient by up to a quarter, or by 0.04 × 10²¹ V/m² where it is small."]}, "run_times": {"this_property": ["r²SCAN single point with electric field gradients (11 atoms, 600 k-points): 10 s on 16 vCPUs (AMD EPYC).", "r²SCAN single point with electric field gradients (11 atoms, 288 k-points): 28 s on 4 vCPUs (AMD EPYC).", "Together these used 4.5 vCPU-minutes."]}}